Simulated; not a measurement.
{"material": "Er on InAs(001)", "family": "semiconductors under one contact", "design": {"semiconductor": "InAs", "face": "(001)", "contact": "Er"}, "name": "Er on InAs(001)", "semiconductor": "InAs", "semiconductor_face": "(001)", "contact": "Er", "contact_structure": "hcp", "contact_space_group": "P6_3/mmc", "spin": "none, so any magnetic order is left out", "terminating_element": null, "segregated_element": null, "method": "Periodic cells of alternating semiconductor and contact, each with two interfaces and its own orientation of the contact, which takes the strain. The learned potential PET-MAD chose each cell's endings and arrangement. Our DFT code then relaxed all but the semiconductor's middle in r²SCAN (PAW, 480 eV). A barrier joins r²SCAN's Fermi level to the bulk's HSE06 band edges through the electrostatic potential in that middle, with spin–orbit coupling in the valence edge. It and the interface energy are means of the cell's two interfaces. The interface energy is against the bulk semiconductor and the strained contact, whose strain energy is the learned potential's, at the chemical potentials given, and against the pure element for any added atoms. A relaxation has settled once its forces are under 0.12 eV/Å and the next step promises under 0.03 eV, or once they are under 0.35 eV/Å and two steps have gained under 0.03 eV.", "check_against_measurements": {"summary": "The calculated electron barriers were compared with 84 published values, for cleanly laid metals and a few silicides on 16 semiconductors, and their difference between two semiconductors under one contact was 0.42 eV off (root mean square), or 0.38 eV without two partly finished cases. Diamond, SiC, GaN and ZnO were then set aside, as their barriers had been 0.6 to 1.2 eV off in separate checks of changing the contact, and on the other eleven it was 0.30 eV off, against 0.58 eV for predicting none, with barriers that were 0.16 eV too low on average, and nearly 0.4 eV on ZnS, ZnTe and CdTe. The difference between two contacts on one III–V crystal was worse than predicting none, and so was that between two nitrides or other such compounds on Si or Ge. On Ge, counting a later comparison, six of the seven contacts that were calculated under 0.35 eV measure 0.49 to 0.60. The ordered alloys, InAs, GaSb, AlSb, AlP, BP, BAs, BeTe, CdSe, the polar faces of CdS, compound contacts on any of these but Si and Ge, hole barriers, interface energies and the effect of changing the face are unchecked.", "properties": {"electron barrier": {"bar": "missed, with an error in a change of 0.42 eV, against a bar of 0.40 and 1.50 for predicting no change, once two partly finished cases are counted", "least_change_taken_as_resolved": "0.45 eV"}}, "failed": {"a barrier's change between two contacts on one III–V crystal": "an error in a change of 0.22 eV, against a bar of 0.40 and 0.17 for predicting no change", "a barrier's change between two nitrides or other such compounds on Si or Ge": "an error in a change of 0.36 eV, against a bar of 0.40 and 0.26 for predicting no change"}}, "known_limit": "Where our DFT code holds a lanthanide's 4f shell in the core, it uses pslibrary's PAW files with an added f projector. That projector was set by agreement with VASP, so a repeat in VASP isn't wholly independent.", "notes": ["arsenic's chemical potential is against its layers as r²SCAN relaxed them, which lie much further apart than in grey arsenic", "the 4f electrons of Er are held in the core, as for a trivalent atom", "every interface is clean and at 0 K; the search lets the outer 3 to 4 Å of each crystal mix, which for a reactive metal can take up most or all of the contact, as that may be only 11 Å thick", "the search is short and can miss the lowest arrangement, and the barriers have no image lowering or band bending", "the k-mesh is shifted to leave out the zone's centre, so states at a band's very edge aren't sampled; a negative barrier means that the Fermi level lies in the band, and its size is rough", "VASP supplied the band edges' small steps from the k-mesh to the true extrema, and the spin–orbit shift", "the learned potential was given Y in place of Er"], "caution": "Some of these results are doubtful; see the notes after them.", "electron_barrier_eV": -0.73, "hole_barrier_eV": 0.98, "hse06_band_gap_eV": 0.25, "interface_energy_J_per_m2": -2.44, "values_are": "means over the cells", "cells_without_a_result": 0, "barrier_standard_error_eV": 0.24, "barrier_standard_error_is": "from the difference between a cell's two interfaces", "chemical_potentials_against_the_elements_eV": {"In": -0.39, "As": -0.39, "Er": 0.0}, "cells": [{"contact_face": "(0001)", "contact_strains_percent": [2.3, -1.6], "area_angstrom2": 56.0, "formula": "As29Er24In24", "electron_barrier_eV": -0.73, "hole_barrier_eV": 0.98, "interface_energy_J_per_m2": -2.44, "rough_electron_barriers_at_the_semiconductors_upper_and_lower_faces_from_the_field_in_its_middle_eV": [-0.97, -0.49], "depth_of_the_deepest_atom_whose_bonding_differs_from_the_bulks_angstrom": 4.6, "k_mesh": [6, 4, 1], "largest_force_eV_per_angstrom": 0.075, "relaxation_settled": true, "thickest_mixed_layer_angstrom": 4.5, "contact_atoms": 24, "contact_atoms_over_3.6_angstrom_from_the_semiconductors": 5, "structure_from_the_learned_potential": {"lattice_angstrom": [[4.319, 4.319, 0.0], [-8.638, 4.319, 0.0], [-2.397, -0.876, 38.721]], "species": ["Er", "Er", "Er", "Er", "Er", "As", "As", "As", "Er", "Er", "Er", "In", "As", "Er", "Er", "In", "In", "As", "As", "As", "In", "In", "In", "As", "As", "As", "In", "In", "In", "As", "As", "As", "In", "In", "In", "As", "As", "As", "In", "In", "In", "As", "As", "As", "In", "In", "In", "As", "As", "As", "In", "In", "In", "As", "As", "As", "Er", "In", "In", "Er", "Er", "Er", "As", "In", "As", "As", "As", "Er", "Er", "Er", "Er", "Er", "Er", "Er", "Er", "Er", "Er"], "cartesian_positions_angstrom": [[0.275, 1.473, -17.86], [0.982, 5.216, -18.052], [-2.272, 4.065, -17.603], [-5.15, 6.989, -17.67], [-5.907, 3.371, -17.512], [0.688, 3.387, -15.86], [-3.849, 3.258, -15.256], [-3.757, 8.023, -15.288], [-1.719, 1.252, -15.066], [-5.944, 5.642, -14.61], [-1.8, 5.8, -14.46], [0.1, 3.432, -13.152], [-4.047, 5.599, -12.473], [-3.09, 2.787, -12.194], [-4.236, 8.484, -12.189], [2.122, 2.119, -11.371], [-1.65, 6.283, -11.288], [2.222, 4.566, -10.22], [-2.081, 4.09, -9.881], [-6.622, 4.246, -9.876], [0.098, 4.304, -8.434], [-4.273, 4.335, -8.408], [4.167, 4.364, -8.344], [-4.346, 6.487, -6.89], [0.024, 2.193, -6.858], [0.005, 6.467, -6.908], [-2.16, 2.16, -5.344], [-2.16, 6.478, -5.344], [2.16, 2.16, -5.344], [-2.16, 4.319, -3.818], [-6.478, 4.319, -3.818], [2.16, 4.319, -3.818], [-4.319, 8.638, -2.29], [0.0, 4.319, -2.29], [-4.319, 4.319, -2.29], [0.0, 2.16, -0.764], [-4.319, 2.16, -0.764], [-4.319, 6.478, -0.764], [-2.16, 6.478, 0.764], [-6.478, 6.478, 0.764], [-2.16, 2.16, 0.764], [-6.478, 4.319, 2.29], [2.16, 4.319, 2.29], [-2.16, 4.319, 2.29], [0.0, 4.319, 3.818], [-4.319, 4.319, 3.818], [0.0, 0.0, 3.818], [-4.319, 2.16, 5.344], [-4.319, 6.478, 5.344], [0.0, 2.16, 5.344], [-6.455, 6.514, 6.959], [-2.086, 2.257, 6.792], [-2.249, 6.492, 6.818], [2.106, 4.468, 8.457], [-2.222, 4.329, 8.584], [-6.529, 4.21, 8.647], [-0.023, 6.412, 9.043], [-4.464, 5.781, 9.638], [-0.135, 1.29, 9.993], [1.656, 3.662, 11.175], [-1.992, 3.877, 11.462], [-2.554, 7.576, 11.511], [0.223, 6.222, 11.819], [-5.294, 5.67, 12.616], [3.816, 4.122, 12.921], [-0.116, 3.055, 13.351], [-2.73, 5.52, 13.539], [-4.918, 3.26, 14.696], [1.79, 5.066, 14.563], [1.194, 1.418, 15.088], [-4.124, 6.912, 15.435], [-1.542, 4.036, 15.535], [-3.52, 4.899, 18.194], [-4.14, 1.496, 17.858], [2.538, 3.088, 18.053], [-6.793, 3.89, 18.202], [-0.731, 2.057, 18.043]]}, "structure_relaxed_in_r2scan": {"lattice_angstrom": [[4.319, 4.319, 0.0], [-8.638, 4.319, 0.0], [-2.274, -0.837, 38.337]], "species": ["Er", "Er", "Er", "Er", "Er", "As", "As", "As", "Er", "Er", "Er", "In", "As", "Er", "Er", "In", "In", "As", "As", "As", "In", "In", "In", "As", "As", "As", "In", "In", "In", "As", "As", "As", "In", "In", "In", "As", "As", "As", "In", "In", "In", "As", "As", "As", "In", "In", "In", "As", "As", "As", "In", "In", "In", "As", "As", "As", "Er", "In", "In", "Er", "Er", "Er", "As", "In", "As", "As", "As", "Er", "Er", "Er", "Er", "Er", "Er", "Er", "Er", "Er", "Er"], "cartesian_positions_angstrom": [[0.199, 1.534, -17.731], [0.939, 5.225, -17.875], [-2.454, 4.123, -17.54], [-5.171, 7.024, -17.573], [-5.986, 3.416, -17.462], [0.834, 3.35, -15.715], [-3.892, 3.17, -15.257], [-3.761, 8.056, -15.194], [-1.703, 1.253, -14.959], [-5.91, 5.601, -14.573], [-1.843, 5.79, -14.451], [0.066, 3.507, -13.084], [-3.986, 5.604, -12.454], [-3.03, 2.811, -12.203], [-4.15, 8.421, -12.152], [2.133, 2.106, -11.45], [-1.568, 6.294, -11.317], [2.216, 4.559, -10.244], [-2.075, 4.107, -9.877], [-6.616, 4.258, -9.871], [0.115, 4.286, -8.452], [-4.273, 4.346, -8.427], [4.151, 4.36, -8.38], [-4.341, 6.494, -6.877], [0.02, 2.178, -6.847], [0.008, 6.467, -6.906], [-2.16, 2.16, -5.344], [-2.16, 6.478, -5.344], [2.16, 2.16, -5.344], [-2.16, 4.319, -3.818], [-6.478, 4.319, -3.818], [2.16, 4.319, -3.818], [-4.319, 8.638, -2.29], [0.0, 4.319, -2.29], [-4.319, 4.319, -2.29], [0.0, 2.16, -0.764], [-4.319, 2.16, -0.764], [-4.319, 6.478, -0.764], [-2.16, 6.478, 0.764], [-6.478, 6.478, 0.764], [-2.16, 2.16, 0.764], [-6.478, 4.319, 2.29], [2.16, 4.319, 2.29], [-2.16, 4.319, 2.29], [0.0, 4.319, 3.818], [-4.319, 4.319, 3.818], [0.0, 0.0, 3.818], [-4.319, 2.16, 5.344], [-4.319, 6.478, 5.344], [0.0, 2.16, 5.344], [-6.426, 6.475, 7.076], [-2.092, 2.267, 6.814], [-2.262, 6.446, 6.861], [2.042, 4.496, 8.472], [-2.177, 4.278, 8.639], [-6.51, 4.14, 8.716], [-0.057, 6.452, 9.064], [-4.384, 5.918, 9.532], [-0.144, 1.26, 9.941], [1.555, 3.642, 11.15], [-2.06, 3.936, 11.462], [-2.543, 7.567, 11.525], [0.223, 6.261, 11.816], [-5.311, 5.691, 12.533], [3.758, 4.138, 12.823], [-0.187, 3.04, 13.273], [-2.743, 5.534, 13.54], [-5.009, 3.288, 14.72], [1.733, 5.106, 14.461], [1.134, 1.39, 14.97], [-4.216, 6.93, 15.327], [-1.528, 4.039, 15.469], [-3.517, 4.956, 18.01], [-4.1, 1.563, 17.693], [2.531, 3.183, 17.855], [-6.774, 3.942, 17.956], [-0.701, 2.126, 17.895]]}}], "notes_on_the_results": {"notes": ["in cell 1 the two interfaces together are rich in the semiconductor's anions, as the search could choose among a face's endings and add atoms; a real contact with fewer to draw on could have another barrier", "the chemical potentials given are in the middle of the range that the two crystals allow; the search could add or remove atoms at those, as if from a reservoir, and the interface energy includes what that gained; had the two crystals been their only source, with pure elements left over, the same cells would give about −2.2 J/m², or less if those elements reacted in turn", "at electron barriers under 0.11 eV the Fermi level is inside r²SCAN's own conduction band, whose electrons may hold the barrier up", "in its cell the two crystals have mixed, so the interface isn't abrupt: the barrier there is that of the mixed layer found, and not of the contact's own crystal and face, and the interface energy includes the heat of that reaction, as far as this thin cell and short search let it go", "the learned potential has this contact's own cell up to 4% from r²SCAN's, so its choice of cells, and the strain energy that the interface energy rests on, are less sure"]}, "run_times": ["structure search with the learned potential PET-MAD (77 atoms): 388 s on 16 vCPUs (AMD EPYC).", "r²SCAN relaxation in our DFT code (77 atoms): 93 s on 16 vCPUs (AMD EPYC).", "r²SCAN single point in our DFT code (77 atoms): 487 s on 16 vCPUs (AMD EPYC)."]}